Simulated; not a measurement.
{"formula": "GdI3", "space_group": "C2/m", "property": "altermagnetism and spin splitting", "method": {"name": "r²SCAN+rVV10", "program": "dft", "known_error": "Its classing of a given order agreed with a second analysis for all 137 antiferromagnets in our tests, so it is as sure as the calculated order and structure."}, "notes": ["The values leave out spin–orbit coupling.", "The remaining notes are on the crystal's structure and ground state.", "The gap of a halide in r²SCAN+rVV10 is typically 25 to 35% too narrow, by our tests.", "With spin–orbit coupling a gap in r²SCAN+rVV10 is usually too narrow, so it needn't be nearer the real one than the gap without.", "r²SCAN+rVV10 can choose the wrong magnetic order, or give one to a crystal that really has none."], "structure": {"cell": {"a": 7.569, "b": 13.096, "c": 7.444, "beta": 109.8}, "sites": [["Gd", "4g", 0, 0.1665, 0], ["I", "4i", 0.2407, 0, 0.2548], ["I", "8j", 0.2463, 0.1704, 0.7495]], "relaxed_in": "r²SCAN+rVV10", "starting_structure": "a calculated one from the Alexandria database"}, "values": {"is_altermagnet": false, "largest_spin_moment_within_a_sphere_μB": 7.01}, "ground_state": {"method": "r²SCAN+rVV10", "program": "dft", "energy_above_hull_meV_per_atom": 0, "magnetic_order": "antiferromagnetic"}, "notes_on_the_results": {"notes": ["In the calculated order, spins are opposed in all of the Gd–Gd pairs at 4.37 Å. The real crystal's pattern can be another.", "It isn't an altermagnet, since an inversion takes one spin's atoms to the other's, which makes the two spins' bands the same at every k-point. None of the orders that were searched is one."]}}